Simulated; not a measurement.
{"formula": "LiSbF6", "space_group": "R-3", "property": "point defect", "of": {"defect": "Sb vacancy"}, "method": {"name": "r²SCAN supercell at one k-point, searched from several starting structures in PBEsol, corrected for its size, and set against HSE06's band edges", "program": "VASP 6.6.1, with our DFT code for the band edges and the permittivity, and pydefect 0.10.1 for the correction"}, "notes": ["Charges from +3 to −5 were calculated, in a supercell of 64 atoms whose images lie 10.2 Å apart. There, at one mean-value k-point, away from Γ, VASP relaxed 30 defect structures with PBEsol, and then, with r²SCAN, the best at each charge that the defect held. A relaxation stops, often at its first step in the second functional, once it is predicted to gain under 4 meV more in the first or 8 meV in the second, and that gain is counted. One that runs out of steps may have up to 50 meV left. The size correction (after Kumagai and Oba) uses a static permittivity of 4.7 to 5.2 by axis.", "The remaining notes are on the crystal's structure and ground state.", "The gap of a halide in r²SCAN is typically 25 to 35% too narrow, by our tests."], "caution": "Some of these results are doubtful; see the notes after them.", "values": {"stable_charges": null, "transition_levels": null, "formation_energy_with_fermi_level_at_valence_band_top_eV": null, "formation_energy_with_fermi_level_in_mid_gap_eV": null}, "structure": {"cell": {"a": 5.09, "c": 13.609}, "sites": [["Li", "3a", 0, 0, 0], ["Sb", "3b", 0, 0, 0.5], ["F", "18f", 0.0113, 0.3856, 0.2471]], "relaxed_in": "r²SCAN", "starting_structure": "a calculated one from the Materials Project"}, "ground_state": {"method": "r²SCAN", "program": "our DFT code", "energy_above_hull_meV_per_atom": 0, "magnetic_order": "none"}, "notes_on_the_results": {"notes": ["The band edges are HSE06's, by our DFT code, 7.8 eV apart. Aligned by the mean electrostatic potential, HSE06's valence-band top lies 1.16 eV below r²SCAN's, and its conduction-band bottom 0.48 eV above r²SCAN's, whose gap is 6.12 eV with the supercell's settings. These values leave out spin–orbit coupling, which hardly changes the ground state's gap. Unless it is said below, a deep level stays put while those edges move, so its depth changes by that edge's shift.", "The defect's levels aren't settled, since at a charge of −1, −2 and −3 a run didn't finish or didn't settle.", "The study goes on without counting those runs of the defect, so none of the numbers below is settled. As the Fermi level rises through the gap, the defect's charge goes from +3 to +2, then +1, then 0, then −1, then −3, then −4. (+3/+2) lies 0.38 eV above the valence-band top and 7.38 eV below the conduction-band bottom. (+2/+1) lies 1.73 eV above the valence-band top and 6.03 eV below the conduction-band bottom. (+1/0) lies 1.78 eV above the valence-band top and 5.98 eV below the conduction-band bottom. (0/−1) lies 3.71 eV above the valence-band top and 4.05 eV below the conduction-band bottom. (−1/−3) lies 4.00 eV above the valence-band top and 3.76 eV below the conduction-band bottom. It takes more than one electron at once, but there the charge −2 lies 0.01 eV higher, so near that a negative U isn't shown. (−3/−4) lies 5.79 eV above the valence-band top and 1.97 eV below the conduction-band bottom.", "At a charge of −4, with one unpaired electron and 86% of the atoms' spin on four F, one Li atom nearby moves 2.0 Å towards the site, and then has 4 F at 1.80 to 1.88 Å, while 5 other Li atoms move 1.7 to 2.0 Å towards the site. At a charge of −3, with two unpaired electrons and 98% of the atoms' spin on four F, one Li atom nearby moves 2.0 Å towards the site, and then has 4 F at 1.79 to 1.93 Å, while 5 other Li atoms move 1.0 to 2.0 Å towards the site. At a charge of −1, one F atom nearby moves 2.2 Å, and then has 1 F at 1.73 Å and 1 Li at 1.85 Å, while 2 other F atoms move 1.1 to 1.4 Å, and 4 atoms have between them formed 2 F–F bonds of 1.42 to 1.67 Å. At a charge of 0, with one unpaired electron and 71% of the atoms' spin on one F, one F atom nearby moves 1.4 Å towards the site, and then has 3 F at 1.69 to 2.00 Å, while 2 other F atoms move 0.8 to 0.9 Å, and 4 atoms have between them formed 2 F–F bonds of 1.41 to 1.69 Å. At a charge of +1, one F atom nearby moves 1.7 Å, into the empty site, and then has 3 F at 1.66 to 1.71 Å, while one other F atom moves 0.9 Å, and 5 atoms have between them formed 3 F–F bonds of 1.42 to 1.67 Å.", "Formation energy, not settled: 7.88 eV with the Fermi level in mid-gap (4.16 eV at the valence-band top and −5.50 eV at the conduction-band bottom), under the conditions of growth that favour the defect most, with a chemical potential, counted from the element at 0 K, of −10.15 eV for Sb, in equilibrium with F₂ gas at 1000 K and 1 bar and solid LiF from the Materials Project. Under the conditions that favour it least, it costs 8.60 eV more. Where the energy is below zero, the defect would form until it had moved the Fermi level.", "At a charge of −3 the defect can capture a hole from the valence-band top, which frees 3.98 eV. Its luminescence isn't settled, since the run at a charge of −2 with the atoms held didn't finish. This capture is at the level (−2/−3), 3.98 eV above the valence-band top and 3.78 eV below the conduction-band bottom. That isn't among the levels above, since the state at a charge of −2 misses being stable by 0.01 eV where it comes nearest. In that state, with three unpaired electrons and 98% of the atoms' spin on five F, one Li atom nearby moves 2.1 Å towards the site, and then has 4 F at 1.80 to 2.05 Å, while 3 other Li atoms move 1.1 to 1.8 Å towards the site.", "At a charge of 0, −1, −2 and −3 at least one starting structure didn't settle, or rearranged the whole cell, and is left out. At a charge of −3 or above, the vacancy's holes can bond the anions around it in many ways. So further starting structures brought those anions together, or moved one towards the empty site. The most promising new structures, if any, were also relaxed in r²SCAN, and count where it finds them clearly lower. A still lower one isn't ruled out.", "Each charge's spin was chosen at a k-point that splits degenerate levels, and in PBEsol unless another came close there, so a higher one may be the true one. At a charge of +1 it has in effect become F on Sb's site beside a vacancy of F. No barrier to that change was calculated, so a plain vacancy may persist, with other levels. Only the nearest neighbours are listed, so longer bonds may be left out.", "The remaining notes are on the crystal's structure and ground state.", "Learned potentials relaxed some other structures of this formula and put them higher, and DFT didn't calculate them, so one may still be lower."], "on_the_method": {"known_error": "This sort of defect wasn't checked systematically, but donors' levels deeper than 0.1 eV were 0.4 eV from measured ones on average, and anion vacancies' 0.6 eV; formation energies were 0.5 eV off for Schottky and Frenkel pairs, nearly all in halides, and a like calculation of neutral oxygen vacancies was 0.8 eV off."}}, "run_times": {"this_property": ["Our DFT code, r²SCAN single point (8 atoms, 98 k-points): 5 s on 4 vCPUs (AMD EPYC).", "Our DFT code, HSE06 single point with band energies (8 atoms, 4×4×4 k-mesh, bands at 1 k-point): 11 s on 16 vCPUs (AMD EPYC).", "Our DFT code, r²SCAN single point with band energies (8 atoms, 6×6×6 k-mesh, bands at 4 k-points): 4 s on 4 vCPUs (AMD EPYC).", "Our DFT code, r²SCAN DFPT Γ-point phonons, permittivity and Born charges with their ground state (8 atoms, 98 k-points, further k-points of its own for the field's response): 11 s on 16 vCPUs (AMD EPYC).", "pydefect, finite-size charge corrections, 26 runs: 2 to 3 s each on 4 vCPUs (AMD EPYC), summing to 61 s.", "Its runs, timed or not, include those on the perfect crystal, and any on an element, but not those behind its hull of competing phases."]}}